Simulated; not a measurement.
{"formula": "SrCu4Sn2", "space_group": "I4/mcm", "property": "Seebeck coefficient against doping and temperature", "of": {"carriers": "electrons"}, "method": {"name": "Boltzmann equation at a constant relaxation time, on r²SCAN's bands with spin–orbit coupling", "program": "The DFT code and BoltzTraP2 26.3.1", "known_error": "In our tests on six undoped semimetals at 300 K, it had the wrong sign in four, and missed the measured coefficients by 9 to 177 μV/K. In later tests with the DFT code on ScAs and WSi₂, whose bands overlap by over 1 eV, it had the right signs, and missed their small coefficients by up to 7 μV/K. Our only test on a doped crystal whose bands overlap by over 0.1 eV in r²SCAN was Cu₃SbSe₄, which is really a semiconductor, and there it missed measured coefficients by up to 340 μV/K."}, "notes": ["Each mass is that of one parabolic band with as many electrons and the same conductivity or Seebeck coefficient. Those are of the electrons alone, and count the undoped crystal's own among them.", "The values without an axis are for grains of all orientations side by side.", "While one sign of carrier conducts, the coefficient depends on how the relaxation time changes with energy, and not on its length. The second set of values has scattering in proportion to the density of states, which in doped crystals missed measurements by more, nearly always falling short, and sometimes had the wrong sign. Among undoped semimetals it had the measured sign in CoSi, NbP, NbAs, TaAs and ScAs, but on r²SCAN's bands not in Fe₂VAl.", "Doping only moves the Fermi level in the static crystal's bands, which is crude at 10²¹ per cm³. Phonon drag and polarons are left out, and whether the crystal can be so doped or so heated isn't calculated."], "caution": "Some of these results are doubtful; see the notes after them.", "values": {"net_doping_per_cm3": [1e+18, 1e+19, 1e+20, 1e+21], "seebeck_coefficient_microvolt_per_K": {"300 K": [-1, -1, -1, 2], "600 K": [-2, -2, -2, 1], "900 K": [-4, -4, -3, 0]}, "seebeck_coefficient_with_scattering_by_density_of_states_microvolt_per_K": {"300 K": [-10, -10, -10, -4], "600 K": [-15, -15, -14, -9], "900 K": [-19, -19, -18, -14]}, "seebeck_coefficient_by_axis_microvolt_per_K": {"a": {"300 K": [-2, -2, -1, 2], "600 K": [-4, -4, -4, 0], "900 K": [-8, -8, -7, -3]}, "c": {"300 K": [-1, -1, -1, 1], "600 K": [1, 1, 1, 3], "900 K": [3, 3, 4, 5]}}, "conductivity_over_relaxation_time_1e18_per_ohm_m_s": {"300 K": [440, 440, 440, 440], "600 K": [440, 440, 440, 440], "900 K": [430, 430, 430, 430]}, "conductivity_over_relaxation_time_by_axis_1e18_per_ohm_m_s": {"a": {"300 K": [430, 430, 430, 430], "600 K": [420, 420, 420, 420], "900 K": [410, 410, 410, 420]}, "c": {"300 K": [470, 470, 470, 470], "600 K": [470, 470, 470, 460], "900 K": [470, 470, 470, 460]}}, "undoped_seebeck_coefficient_microvolt_per_K": {"300 K": -1, "600 K": -2, "900 K": -4}, "undoped_seebeck_coefficient_with_scattering_by_density_of_states_microvolt_per_K": {"300 K": -10, "600 K": -15, "900 K": -19}, "undoped_seebeck_coefficient_by_axis_microvolt_per_K": {"a": {"300 K": -2, "600 K": -4, "900 K": -8}, "c": {"300 K": -1, "600 K": 1, "900 K": 3}}, "undoped_conductivity_over_relaxation_time_1e18_per_ohm_m_s": {"300 K": 440, "600 K": 440, "900 K": 430}, "undoped_conductivity_over_relaxation_time_by_axis_1e18_per_ohm_m_s": {"a": {"300 K": 430, "600 K": 420, "900 K": 410}, "c": {"300 K": 470, "600 K": 470, "900 K": 470}}, "undoped_carriers_of_each_sign_per_cm3": {"300 K": 2.5e+21, "600 K": 2.5e+21, "900 K": 2.6e+21}, "fermi_level_above_the_conduction_band_bottom_eV": {"300 K": [0.54, 0.54, 0.55, 0.61], "600 K": [0.54, 0.54, 0.55, 0.61], "900 K": [0.55, 0.55, 0.55, 0.62]}, "conductivity_mass_in_electron_masses": {"300 K": [0.28, 0.28, 0.28, 0.31], "600 K": [0.29, 0.29, 0.29, 0.32], "900 K": [0.3, 0.3, 0.31, 0.34]}, "seebeck_mass_in_electron_masses": {"300 K": [0.78, 0.78, 0.77, 0.48], "600 K": [0.75, 0.75, 0.73, 0.57], "900 K": [0.76, 0.75, 0.74, 0.63]}, "highest_power_factor_over_relaxation_time_1e10_W_per_m_K2_s": {"300 K": 0.089, "600 K": 0.26, "900 K": 0.61}, "doping_at_that_power_factor_per_cm3": {"300 K": 1e+17, "600 K": 1e+17, "900 K": 1e+17}, "seebeck_coefficient_at_that_power_factor_microvolt_per_K": {"300 K": -1, "600 K": -2, "900 K": -4}, "overlap_of_these_bands_eV": 1.53}, "structure": {"cell": {"a": 8.182, "c": 7.737}, "sites": [["Sr", "4a", 0, 0, 0.25], ["Cu", "16l", 0.1334, 0.6334, 0.1605], ["Sn", "8h", 0.3372, 0.8372, 0]], "relaxed_in": "r²SCAN", "starting_structure": "a calculated one from the Materials Project"}, "ground_state": {"method": "r²SCAN", "program": "dft", "energy_above_hull_meV_per_atom": 34, "magnetic_order": "none"}, "notes_on_the_results": {"notes": ["The undoped crystal's own electrons and holes change the coefficient by 10 μV/K or more up to 10²¹ per cm³ at 300 K, up to 10²¹ at 600 K and up to 10²¹ at 900 K, and the second set's often at heavier doping and lower temperature too. Those values, of which some even have their sign reversed, hang on the overlap, and on giving electrons and holes the same relaxation time. r²SCAN can close a real gap.", "The bands have an overlap of 1.53 eV, against an overlap of 1.62 eV without spin–orbit coupling. A narrow gap or an overlap can change much with the method, and these results with it.", "Within 0.3 eV of their bottom, the conduction bands have minima at a point near k = (0.39, 0.35, 0.32) (8 valleys) and at the zone-boundary point k = (0.5, 0.5, 0) (2 valleys, 0.21 eV higher). Here k is in the reciprocal axes of the conventional cell. Valleys with a barrier of under 15 meV between them count as one.", "BoltzTraP2 interpolated the bands from 672 k-points that symmetry leaves distinct, and misses further points in and around the overlap by about 11 meV.", "If the real crystal has a gap, even HSE06 may leave it too narrow or closed, since the structure was relaxed without one, which can move the bonds that set it.", "The undoped values hang on the overlap, and the coefficient above all on the assumption that electrons and holes have the same relaxation time.", "The highest power factor is sought among the dopings of 10¹⁷ to 10²¹ per cm³ that give the coefficient the carriers' own sign, and leave the Fermi level within 0.5 eV of the overlap. At 300, 600 and 900 K it is still rising at one of those limits. At 300, 600 and 900 K its coefficient is under 100 μV/K in size, so the carriers' own conduction of heat would leave a poor thermoelectric."]}, "run_times": {"this_property": ["r²SCAN+SOC single point with band energies, 6 runs (14 atoms, 192 k-points): from 33 s (bands at 27 k-points) to 1.9 min (bands at 159 k-points) on 16 vCPUs (AMD EPYC), summing to 8.3 min.", "BoltzTraP2, band interpolation and Boltzmann transport (14 atoms, 13 bands, 672 irreducible k-points): 18 s on 4 vCPUs (AMD EPYC).", "BoltzTraP2, band interpolation and search for valleys (14 atoms, 13 bands, 672 irreducible k-points): 12 s on 4 vCPUs (AMD EPYC).", "Together these used 2.2 vCPU-hours."]}}